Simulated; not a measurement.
{"formula": "YAg6Si2", "space_group": "P4/mmm", "property": "orbital make-up of the electronic states", "method": {"name": "r²SCAN, with Löwdin's projections of the states", "program": "our DFT code", "known_error": "In our tests on 61 crystals, our DFT code and VASP agreed within 0.05 eV on a centre and 1 point on a share nine times in ten, but another choice of orbitals often changes a share by 10 to 60% of itself, and typically moves a centre by 0.1 eV, or by 0.3 for an early metal's d and 0.7 for a metal's p."}, "notes": ["Our DFT code projects the states on free atoms' orbitals, made orthogonal by Löwdin's method, and our own script averages over energy, so counts and shares are approximate.", "A shell's centre is the mean energy of the middle 80% of its filled states, over all its element's atoms, and its marks are the means around their 10% and 90% points. Its count includes its share of the bonds, so a formally empty shell has one too.", "Energies are from the Fermi level, and states are counted down to −12 eV, or −17 for Y 4d and Si 3p. A shell may have gaps between its marks, so its centre is a mean and needn't be a level. Weight in a distant band can pull a mark far out, and the centre too.", "Densities of states are of both spins, and are converged to about 5%, except beside narrow peaks and in dips. Those at the Fermi level are averaged over about 0.1 eV, so beside a steep edge they take in its tail.", "The d shell of Y is wide enough to take in part of the neighbours' states, so its weight in the filled states and at the Fermi level can be too high."], "caution": "Some of these results are doubtful; see the notes after them.", "values": {"filled_shells": {"Y 4d": {"electrons_per_atom": 2.2, "centre_eV": -2.67, "lower_mark_eV": -7.7, "upper_mark_eV": -0.3}, "Ag 4d": {"electrons_per_atom": 9.8, "centre_eV": -5.08, "lower_mark_eV": -6.4, "upper_mark_eV": -3.6}, "Si 3p": {"electrons_per_atom": 3.2, "centre_eV": -3.69, "lower_mark_eV": -7.1, "upper_mark_eV": -1.0}}, "states_at_the_fermi_level_per_eV_per_atom": 0.3, "mean_states_per_eV_per_atom_in_ranges_from_the_fermi_level": {"−1.5 to 0 eV": 0.31, "−0.3 to 0 eV": 0.33, "0 to 0.3 eV": 0.33, "0 to 1.5 eV": 0.27}, "shares_at_the_fermi_level_percent": {"Y 4d": 22, "Si 3p": 21, "Ag 4d": 11, "the rest": 46}, "states_at_the_fermi_level_per_eV_per_atom_of_its_element": {"Y 4d": 0.57, "Ag 4d": 0.05, "Si 3p": 0.28}}, "structure": {"cell": {"a": 4.131, "c": 9.448}, "sites": [["Y", "1a", 0, 0, 0], ["Ag", "1b", 0, 0, 0.5], ["Ag", "1d", 0.5, 0.5, 0.5], ["Ag", "4i", 0, 0.5, 0.2811], ["Si", "2h", 0.5, 0.5, 0.1206]], "relaxed_in": "r²SCAN", "starting_structure": "a calculated one from the Alexandria database"}, "ground_state": {"method": "r²SCAN", "program": "our DFT code", "energy_above_hull_meV_per_atom": 30, "magnetic_order": "none"}, "notes_on_the_results": {"notes": ["Within 1.5 eV of the Fermi level the density of states, per eV and atom and averaged over about 0.1 eV, is highest (0.51) at the lower end of that range. Within 1.5 eV of the Fermi level it is lowest (0.20) at +1.30 eV.", "The rest of the states lies in shells that aren't named, such as most elements' outer s, or in no orbital, as between the atoms. At the Fermi level it is so large that the named shells are a poor description. Most metals' empty p shells aren't projected on, so their neighbours' counts and shares take in part of that weight."]}, "run_times": {"this_property": ["Our DFT code, r²SCAN single point with density of states (9 atoms, 324 k-points, 1,792-point k-mesh for the density of states): 12 s on 16 vCPUs (AMD EPYC)."]}}